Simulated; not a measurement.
{"formula": "La2CuAu3Ga4", "space_group": "P-4m2", "property": "Mössbauer parameters", "of": {"nucleus": "197Au"}, "method": {"name": "r²SCAN", "program": "dft", "known_error": "Those of linear gold(I) were 11 to 38% too small, and those of square-planar gold(III) up to 1.9 mm/s off, most of all where the measured one is near zero."}, "notes": ["Spin–orbit coupling is left out, which can move the gradients at and beside Au. In our tests it moved some heavy elements' by next to nothing, and Bi's in Bi₂Se₃ by over half.", "The line was fitted to shifts from −1.47 to +2.45 mm/s, so one outside that range may be further off."], "values": {"sites": {"Au1": {"isomer_shift_mm_per_s": null, "quadrupole_splitting_mm_per_s": -0.3, "Vzz_1e21_V_per_m2": -2.82, "asymmetry": 0, "Vzz_axis": "along c"}, "Au2": {"isomer_shift_mm_per_s": null, "quadrupole_splitting_mm_per_s": 0.25, "Vzz_1e21_V_per_m2": 2.26, "asymmetry": 0.63, "Vzz_axis": "along c (towards a neighbouring Ga)"}}}, "structure": {"cell": {"a": 4.397, "c": 10.496}, "sites": [["La", "2g", 0, 0.5, 0.2458], ["Cu", "1a", 0, 0, 0], ["Au", "1b", 0.5, 0.5, 0], ["Au", "2g", 0, 0.5, 0.6333], ["Ga", "1c", 0.5, 0.5, 0.5], ["Ga", "1d", 0, 0, 0.5], ["Ga", "2g", 0, 0.5, 0.8762]], "relaxed_in": "r²SCAN", "starting_structure": "a calculated one from the Alexandria database"}, "ground_state": {"method": "r²SCAN", "program": "dft", "energy_above_hull_meV_per_atom": 13, "magnetic_order": "none"}, "notes_on_the_results": {"notes": ["The parameters are for atoms at rest. Velocities are for the γ ray of 77.3 keV. The splitting has the sign of eQVzz, for the ground level's tabulated quadrupole moment Q of +547 mb (Stone, IAEA, INDC(NDS)-0833, 2021). A site's number counts its element's sites in the structure's order.", "At Au1 the isomer shift comes out as +3.81 mm/s.", "At Au2 the isomer shift comes out as +4.65 mm/s.", "By Löwdin's projections in the DFT code, Au1's d orbitals hold 9.55 electrons, and dxy + dx²−y² − (dxz + dyz)/2 − dz² is +0.01, with z along the axis of Vzz; Au2's d orbitals hold 9.51 electrons, and dxy + dx²−y² − (dxz + dyz)/2 − dz² is −0.01, with z along the axis of Vzz. These counts move charge from anions to cations, so they compare only between sites with like neighbours, and to about 0.03 electron. A positive imbalance makes Vzz more positive, but uneven p orbitals, which aren't counted, often outweigh it.", "The isomer shift is against a source in Pt, from the density at the nucleus by a straight line that is fitted to the measured shifts of 12 sites. It misses those by nearly a fifth of their range, so the shift isn't given as a value."]}, "run_times": {"this_property": ["r²SCAN single point with electric field gradients (10 atoms, 1,960 k-points): 2.2 min on 4 vCPUs (Intel Xeon).", "r²SCAN single point with electric field gradients on a coarser k-mesh as a check (10 atoms, 968 k-points): 82 s on 4 vCPUs (Intel Xeon).", "r²SCAN single point (10 atoms, 432 k-points): 55 s on 4 vCPUs (AMD EPYC).", "Together these used 18 vCPU-minutes."]}}